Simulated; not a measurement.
{"formula": "La2W2Si2C", "space_group": "C2/m", "property": "surface energy and work function", "of": {"face": "(0 0 1)", "termination": "LaSi, with W at 1.43 Å beneath it as cut"}, "method": {"name": "r²SCAN on a slab", "program": "dft", "known_error": "In our r²SCAN tests, work functions were 0.2 eV too low on average and up to 0.7 (37 faces of 16 crystals), and five elements' mean surface energies within 21% of measurement; compounds' are untested."}, "notes": ["The surface stress is rough: in our test on one face of a metal, it went from 0.8 to 1.9 N/m with the mesh and the thickness.", "The cut breaks 17.7 La–Si (3.19 Å), 8.9 La–La (3.76 Å) and 8.9 La–W (3.76 Å) bonds per nm², for the two new faces together.", "The slab is bare and stoichiometric. A learned potential (PET-OMat) chose its cut and starting positions, from which r²SCAN relaxed it. A reconstruction may have been missed, and no other thickness was tried.", "The values leave out spin–orbit coupling."], "structure": {"cell": {"a": 11.303, "b": 3.997, "c": 7.497, "beta": 126.32}, "sites": [["La", "4i", 0.4217, 0, 0.6953], ["W", "4i", 0.2053, 0, 0.0752], ["Si", "4i", 0.1382, 0, 0.6827], ["C", "2a", 0, 0, 0]], "relaxed_in": "r²SCAN", "starting_structure": "a calculated one from the Alexandria database", "slab": {"atoms": 21, "thickness_A": 18.1, "surface_cell": {"a": 4.0, "b": 5.99, "gamma": 109.5}}}, "values": {"surface_energy_J_per_m2": 1.12, "work_function_eV": 2.88, "tensile_surface_stress_averaged_over_directions_N_per_m": 1.7, "outer_atoms_move_out_from_slab_middle_A": {"La": 0.03, "Si": -0.06}}, "ground_state": {"method": "r²SCAN", "program": "dft", "energy_above_hull_meV_per_atom": 12, "magnetic_order": "none"}, "run_times": {"this_property": ["The learned potential PET-OMat, first guess at the structure, which DFT may not use (7 atoms): 7 s on 4 vCPUs (AMD EPYC).", "The learned potential PET-OMat, screening and relaxations of candidate slabs, 3 runs (at most 112 atoms): from 40 s (1 face) to 1.8 min (14 faces) on 16 vCPUs, summing to 3.2 min.", "r²SCAN relaxation in a fixed cell, 6 runs (cell with vacuum): from 33 s (21 atoms, 50 k-points, 7 steps) to 2.1 min (42 atoms, 25 k-points, 6 steps) on 16 vCPUs, summing to 8.2 min.", "r²SCAN single point, 12 runs: from 29 s (14 atoms, 840 k-points) to 1.9 min (42 atoms, 63 k-points, cell with vacuum) on 16 vCPUs, summing to 13 min.", "Together these used 6.4 vCPU-hours.", "These runs were for 6 cuts of its faces together."]}}